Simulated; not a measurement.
{"formula": "LaPd5Sb2", "space_group": "Immm", "property": "plasma frequency and Fermi velocity", "method": {"name": "r²SCAN", "program": "The DFT code and BoltzTraP2 26.3.1", "known_error": "In our tests on 28 metals, its plasma frequencies missed the measured ones by 13% in the median and were mostly too high, most of all in the magnets Fe and FeSn, at 1.7 and 2.6 times the measured."}, "notes": ["BoltzTraP2 interpolated the bands from 1976 irreducible k-points. The sums over the Fermi surface are at 300 K, without spin–orbit coupling. The plasma frequency is Drude's, unscreened. All electrons are taken to have one mean free path λ, which isn't calculated. Correlations that make electrons heavier are left out."], "values": {"plasma_frequency_eV": 3.35, "rms_fermi_velocity_1e5_m_per_s": 3.87, "resistivity_times_mean_free_path_1e-16_ohm_m2": 18.3, "lowest_plasma_frequency_eV": 2.91, "highest_plasma_frequency_eV": 3.97, "resistivity_times_mean_free_path_along_best_axis_1e-16_ohm_m2": 13.1, "resistivity_times_mean_free_path_along_worst_axis_1e-16_ohm_m2": 23.3}, "structure": {"cell": {"a": 4.202, "b": 7.159, "c": 10.647}, "sites": [["La", "2a", 0, 0, 0], ["Pd", "2d", 0.5, 0, 0.5], ["Pd", "8l", 0, 0.1927, 0.369], ["Sb", "4j", 0.5, 0, 0.257]], "relaxed_in": "r²SCAN", "starting_structure": "a calculated one from the Alexandria database"}, "ground_state": {"method": "r²SCAN", "program": "dft", "energy_above_hull_meV_per_atom": 90, "magnetic_order": "none"}, "notes_on_the_results": {"notes": ["The plasma frequency is 3.97 eV along a, 3.05 along b and 2.91 along c, with a root mean square of 3.35. On their own k-mesh, these sums have 0.57 states per eV and atom at the Fermi level.", "The resistivity times λ is 13.1 × 10⁻¹⁶ Ω m² along a, 22.4 along b and 23.3 along c, with a harmonic mean of 18.3."]}, "run_times": {"this_property": ["r²SCAN single point with band energies (8 atoms, 288 k-points, bands at 98 k-points): 23 s on 4 vCPUs (AMD EPYC).", "r²SCAN single point with band energies, 7 runs (8 atoms, 288 k-points): from 12 s (bands at 244 k-points) to 28 s (bands at 988 k-points) on 16 vCPUs (AMD EPYC), summing to 2.3 min.", "BoltzTraP2, band interpolation and Boltzmann transport, 4 runs (8 atoms): from 3 s (5 bands, 98 irreducible k-points) to 21 s (5 bands, 1,976 irreducible k-points) on 4 vCPUs (Intel Xeon), summing to 32 s.", "Together these used 40 vCPU-minutes."]}}